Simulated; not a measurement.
{"material": "amorphous SiO₂/largely crystalline HfO₂ with an oxide layer of 75% Li and 25% Sr", "family": "dipole layers between amorphous silica and largely crystalline hafnia", "design": {"dopant": "Sr", "codopant": "Li", "share": 75}, "added_cations_1e14_per_cm2": {"Li": 5.44, "Sr": 1.81}, "method": "Learned potentials made this structure. NEP89 quenched the two films, and PET-MAD relaxed them, and then, with every mass set to 25 u, melted the middle of the stack at 5000 K, held it at 3200 K for 4.5 ps, cooled it to 1400 K in 9 ps and then to 100 K, and relaxed it. r²SCAN at 500 eV (PAW, Γ point, dipole correction) then relaxed it for up to 12 steps, towards 0.12 eV/Å. Atoms tagged 0 stayed where the potentials put them, and those tagged 2 moved as one body. The undoped stacks' and crystalline oxides' values were calculated beforehand in the DFT code, with the same PAW files. A threshold shift is the vacuum step of a blank, which is the same stack with a layer of HfO₂, less this stack's.", "check_against_measurements": "This method missed its check: for six elements, differences between mean shifts were 0.32 V off, where 0.25 was allowed and predicting no change gives 0.44. That supports a large change's direction, and not its size. The other quantities are unchecked. No measured shift was compared for Li. Measured with Sr alone, in other stacks: the most negative of five caps of unknown dose (Kirsch et al., Applied Physics Letters, 2008), whose shifts were 0.25 to 0.6 V in size (Sivasubramani et al., VLSI Symposium 2007).", "limits": "There is no silicon channel, gate metal or fixed charge, and the layer was put at the interface by hand. The potentials have no explicit long-range electrostatics. PET-MAD's energies favour large dipoles more than r²SCAN's do, so it probably exaggerates differences between layers. The slab's free faces can set its gap. The melt's height is fixed by an assumed volume for each oxide, which the added thickness mostly repeats.", "note": "This is one small glass. Its step scatters from glass to glass by 0.6 to 1.2 V, depending on the layer, so only the mean of many is a prediction. A state's shares are as the DFT code divides it among the atoms, and another division would give other shares.", "zero_of_the_shifts": "The blank only adds HfO₂ to HfO₂, which should shift nothing, yet its vacuum step lies 0.26 ± 0.05 V from that of the stack with no layer, for an unknown cause. So the zero of these shifts is unsure by about that much, and those from the blank were mostly more negative than the measured ones.", "threshold_shift_of_all_cells_V": {"mean": -1.035, "standard_error": 0.076, "cells": 128, "mean_from_the_stack_with_no_layer": -0.77}, "r2SCAN": {"vacuum_step_hafnia_less_silica_eV": 0.715, "slab_gap_eV": 3.277, "highest_filled_state_shares": {"O": 0.95, "Si": 0.0, "Hf": 0.05, "Li": 0.0, "Sr": 0.0}, "lowest_empty_state_shares": {"O": 0.63, "Si": 0.35, "Hf": 0.0, "Li": 0.01, "Sr": 0.01}, "threshold_shift_V": -2.323, "largest_force_left_eV_per_angstrom": 0.12, "dopants": {"Li": {"effective_coordination_number": 3.38, "oxygen_bond_angstrom": 1.943, "share_of_its_oxygens_on_Si": 0.42, "share_of_its_oxygens_on_Hf": 0.79}, "Sr": {"effective_coordination_number": 5.31, "oxygen_bond_angstrom": 2.528, "share_of_its_oxygens_on_Si": 0.75, "share_of_its_oxygens_on_Hf": 0.67}}, "Si_O_Si_bridges": 39, "oxygens_on_one_Si": 18, "O_O_bonds": 0}, "structure_from_the_learned_potentials": {"cell_angstrom": [10.5, 10.5, 27.0], "elements": "O O O Si O Si O Si O O O Si Si O Si O Si O O Si O O O Si Si O O O Si Si O Si O Si O Si O Si O Si O O Si O Si O O O O Si O O O O O O O O O O Si O Si O Si O O O O O Si O Hf Hf O Hf O O O O O O Hf O Hf Hf O Hf O Hf O O O O O Hf Hf Hf O O Hf O Hf O O O O Hf Hf O O O Hf O O O Hf O O Hf O O O Hf O O O O O O Hf O Hf O O O Hf O O Hf O O Hf O O Li O Li Li Sr Li O O Sr O Li Li", "tags": "1110100110100011111010010000001110010101011001001011010100111100100011102221121221221211112211121112121211212121221211222122212121112122121212211111111111111", "positions_angstrom": [[2.765, 5.784, 9.747], [2.846, 4.427, 11.909], [4.568, 0.217, 9.603], [3.048, 6.274, 8.245], [6.007, 6.258, 9.86], [3.704, 4.766, 5.779], [3.866, 1.414, 7.29], [5.544, 9.82, 10.6], [9.561, 0.511, 14.572], [5.513, 8.206, 5.165], [6.655, 4.53, 11.836], [8.765, 9.824, 6.097], [5.03, 0.634, 8.107], [2.208, 0.648, 5.341], [1.464, 8.137, 13.402], [9.406, 9.305, 17.389], [5.678, 7.406, 8.788], [8.752, 8.591, 13.823], [8.476, 1.478, 9.685], [8.962, 6.721, 6.288], [5.58, 8.236, 14.257], [8.94, 5.704, 7.568], [10.147, 10.12, 5.253], [4.438, 9.122, 13.545], [7.987, 1.631, 8.084], [7.657, 6.452, 5.318], [0.04, 3.918, 8.725], [5.44, 9.821, 7.215], [5.764, 9.775, 5.608], [8.961, 4.293, 8.365], [4.733, 9.305, 11.885], [7.844, 9.312, 17.988], [0.776, 1.359, 8.971], [3.611, 1.467, 5.689], [2.461, 5.691, 5.176], [6.383, 5.035, 13.372], [8.666, 0.412, 7.287], [8.182, 1.04, 11.254], [1.766, 6.825, 7.423], [1.159, 10.335, 8.867], [6.324, 6.992, 7.362], [7.759, 4.361, 9.516], [3.269, 4.33, 10.386], [6.371, 1.542, 8.157], [6.106, 6.777, 5.756], [9.179, 10.425, 11.885], [8.414, 3.063, 7.435], [5.112, 5.533, 5.353], [1.524, 9.344, 9.957], [1.471, 6.856, 5.814], [6.188, 8.716, 9.606], [0.747, 9.597, 13.232], [4.819, 0.511, 5.013], [4.857, 5.497, 13.54], [8.879, 8.308, 6.693], [4.88, 3.985, 10.093], [3.632, 4.993, 7.4], [3.628, 3.132, 5.367], [3.071, 8.222, 13.643], [0.297, 2.844, 11.226], [9.638, 9.864, 13.371], [4.215, 0.062, 14.198], [1.202, 9.896, 5.759], [1.726, 8.403, 5.28], [6.35, 4.748, 10.277], [1.096, 9.805, 7.364], [4.09, 7.516, 8.443], [7.354, 10.024, 5.281], [8.012, 2.153, 12.421], [2.424, 3.185, 9.62], [0.818, 2.85, 9.749], [10.402, 6.494, 5.547], [4.141, 9.414, 21.553], [9.397, 9.409, 21.565], [5.287, 0.661, 21.987], [3.013, 4.593, 13.952], [1.665, 2.143, 16.273], [0.361, 2.409, 20.169], [7.099, 2.398, 16.457], [5.613, 5.913, 20.168], [5.283, 4.164, 21.982], [3.878, 7.574, 17.414], [4.137, 5.91, 21.553], [8.143, 2.409, 19.982], [2.8, 9.298, 17.852], [1.478, 0.661, 20.451], [3.616, 5.104, 15.873], [0.168, 0.666, 16.557], [1.165, 5.901, 16.688], [5.641, 4.184, 16.676], [0.364, 9.411, 20.17], [8.139, 5.912, 19.982], [1.37, 9.487, 16.368], [9.577, 2.634, 15.825], [1.731, 3.928, 18.183], [1.473, 7.66, 20.447], [8.078, 2.136, 14.492], [3.064, 2.375, 17.848], [7.176, 7.862, 18.424], [2.847, 0.666, 21.926], [0.566, 3.988, 16.391], [0.04, 7.655, 21.98], [0.19, 7.708, 16.599], [5.283, 7.661, 21.984], [0.998, 4.38, 14.375], [4.27, 10.479, 17.315], [8.101, 0.661, 21.944], [2.901, 5.841, 17.754], [4.138, 2.41, 21.555], [9.551, 4.402, 17.666], [2.886, 5.907, 19.964], [6.615, 3.709, 14.324], [1.474, 4.159, 20.448], [2.892, 9.422, 19.965], [6.661, 0.356, 11.16], [5.618, 9.414, 20.174], [8.475, 2.808, 17.906], [7.542, 6.113, 13.654], [2.844, 4.162, 21.921], [9.395, 2.406, 21.565], [0.358, 5.908, 20.165], [6.21, 6.106, 16.15], [8.098, 7.662, 21.939], [6.729, 4.162, 20.464], [0.04, 4.158, 21.983], [6.882, 4.16, 18.298], [2.891, 2.409, 19.964], [6.703, 0.791, 14.528], [2.844, 7.663, 21.916], [9.735, 1.298, 18.072], [5.938, 0.599, 16.411], [4.233, 4.24, 18.134], [9.392, 5.907, 21.564], [7.066, 0.336, 18.235], [8.097, 4.16, 21.938], [8.147, 9.419, 19.983], [7.405, 7.621, 15.081], [0.044, 0.658, 21.985], [1.474, 7.685, 18.348], [6.733, 0.662, 20.468], [3.274, 2.732, 13.844], [5.617, 2.411, 20.175], [6.728, 7.662, 20.465], [4.572, 2.316, 16.435], [1.846, 0.671, 18.333], [5.706, 7.487, 17.415], [6.996, 9.236, 16.415], [8.203, 5.93, 18.017], [1.439, 2.826, 12.636], [9.95, 5.862, 13.176], [3.178, 1.375, 15.057], [8.932, 6.892, 16.194], [1.138, 7.165, 12.175], [5.227, 1.847, 12.813], [0.754, 7.44, 14.681], [4.631, 6.71, 15.13], [1.829, 7.637, 10.594]]}, "structure_after_r2SCAN": {"cell_angstrom": [10.5, 10.5, 27.0], "elements": "O O O Si O Si O Si O O O Si Si O Si O Si O O Si O O O Si Si O O O Si Si O Si O Si O Si O Si O Si O O Si O Si O O O O Si O O O O O O O O O O Si O Si O Si O O O O O Si O Hf Hf O Hf O O O O O O Hf O Hf Hf O Hf O Hf O O O O O Hf Hf Hf O O Hf O Hf O O O O Hf Hf O O O Hf O O O Hf O O Hf O O O Hf O O O O O O Hf O Hf O O O Hf O O Hf O O Hf O O Li O Li Li Sr Li O O Sr O Li Li", "tags": "1110100110100011111010010000001110010101011001001011010100111100100011102221121221221211112211121112121211212121221211222122212121112122121212211111111111111", "positions_angstrom": [[2.745, 5.752, 9.712], [3.025, 4.362, 11.775], [4.582, 0.221, 9.599], [3.048, 6.274, 8.245], [6.013, 6.23, 9.872], [3.704, 4.766, 5.779], [3.866, 1.414, 7.29], [5.596, 9.863, 10.585], [9.712, 0.374, 14.339], [5.513, 8.206, 5.165], [6.537, 4.239, 11.703], [8.765, 9.824, 6.097], [5.03, 0.634, 8.107], [2.208, 0.648, 5.341], [1.593, 8.034, 13.204], [9.51, 9.112, 17.117], [5.677, 7.382, 8.804], [8.889, 8.44, 13.562], [8.562, 1.523, 9.623], [8.962, 6.721, 6.288], [5.717, 8.012, 14.006], [8.94, 5.704, 7.568], [10.147, 10.12, 5.253], [4.587, 9.03, 13.549], [7.987, 1.631, 8.084], [7.657, 6.452, 5.318], [0.04, 3.918, 8.725], [5.44, 9.821, 7.215], [5.764, 9.775, 5.608], [8.961, 4.293, 8.365], [4.821, 9.55, 11.955], [7.954, 9.136, 17.742], [0.772, 1.34, 8.974], [3.611, 1.467, 5.689], [2.461, 5.691, 5.176], [6.472, 4.867, 13.226], [8.666, 0.412, 7.287], [8.301, 1.012, 11.16], [1.766, 6.825, 7.423], [1.217, 10.339, 8.863], [6.324, 6.992, 7.362], [7.769, 4.375, 9.487], [3.314, 4.274, 10.241], [6.371, 1.542, 8.157], [6.106, 6.777, 5.756], [9.275, 10.333, 11.681], [8.414, 3.063, 7.435], [5.112, 5.533, 5.353], [1.707, 9.353, 9.914], [1.471, 6.856, 5.814], [6.17, 8.689, 9.632], [0.86, 9.472, 12.97], [4.819, 0.511, 5.013], [4.954, 5.321, 13.422], [8.879, 8.308, 6.693], [4.884, 3.959, 9.8], [3.632, 4.993, 7.4], [3.628, 3.132, 5.367], [3.181, 8.224, 13.493], [0.369, 2.867, 11.214], [9.759, 9.734, 13.154], [4.48, -0.176, 14.512], [1.202, 9.896, 5.759], [1.726, 8.403, 5.28], [6.319, 4.677, 10.181], [1.096, 9.805, 7.364], [4.09, 7.516, 8.443], [7.354, 10.024, 5.281], [8.191, 2.121, 12.313], [2.428, 3.158, 9.488], [0.837, 2.845, 9.724], [10.402, 6.494, 5.547], [4.27, 9.239, 21.288], [9.527, 9.234, 21.3], [5.416, 0.486, 21.722], [3.113, 4.361, 13.787], [1.851, 1.998, 16.069], [0.49, 2.234, 19.904], [7.24, 2.15, 16.241], [5.742, 5.738, 19.903], [5.413, 3.989, 21.717], [4.041, 7.459, 17.122], [4.266, 5.735, 21.287], [8.272, 2.234, 19.717], [2.968, 9.158, 17.601], [1.608, 0.486, 20.186], [3.733, 4.937, 15.665], [0.364, 0.506, 16.457], [1.313, 5.756, 16.473], [5.808, 4.011, 16.416], [0.493, 9.236, 19.905], [8.268, 5.738, 19.716], [1.539, 9.316, 16.12], [9.756, 2.438, 15.696], [1.908, 3.78, 17.957], [1.602, 7.485, 20.182], [8.261, 1.953, 14.365], [3.296, 2.164, 17.599], [7.315, 7.672, 18.158], [2.976, 0.491, 21.661], [0.719, 3.837, 16.249], [0.17, 7.48, 21.715], [0.338, 7.559, 16.375], [5.412, 7.486, 21.719], [1.111, 4.193, 14.185], [4.337, 10.63, 17.36], [8.231, 0.486, 21.679], [3.06, 5.681, 17.521], [4.267, 2.235, 21.29], [9.706, 4.224, 17.494], [3.015, 5.732, 19.698], [6.754, 3.572, 14.204], [1.604, 3.984, 20.183], [3.021, 9.247, 19.7], [6.767, 0.384, 11.016], [5.748, 9.239, 19.908], [8.619, 2.617, 17.682], [7.654, 5.948, 13.345], [2.973, 3.987, 21.656], [9.524, 2.232, 21.3], [0.488, 5.733, 19.9], [6.37, 5.94, 15.882], [8.227, 7.487, 21.673], [6.858, 3.987, 20.199], [0.169, 3.983, 21.718], [7.04, 3.988, 18.02], [3.02, 2.234, 19.699], [6.891, 0.607, 14.275], [2.973, 7.488, 21.651], [9.801, 1.057, 17.907], [5.994, 0.419, 16.14], [4.394, 4.038, 17.874], [9.522, 5.732, 21.299], [7.154, 0.122, 17.975], [8.226, 3.985, 21.673], [8.276, 9.244, 19.717], [7.567, 7.44, 14.838], [0.174, 0.483, 21.72], [1.644, 7.557, 18.093], [6.862, 0.487, 20.202], [3.293, 2.481, 13.559], [5.747, 2.236, 19.909], [6.857, 7.487, 20.2], [4.721, 2.205, 16.053], [1.872, 0.484, 18.065], [5.874, 7.347, 17.109], [7.061, 9.03, 16.155], [8.327, 5.729, 17.772], [1.369, 2.569, 12.731], [10.109, 5.706, 12.99], [3.281, 1.268, 14.907], [9.107, 6.683, 15.885], [1.312, 7.035, 11.99], [5.384, 1.752, 12.755], [0.886, 7.314, 14.46], [4.759, 6.524, 14.941], [1.943, 7.605, 10.453]]}, "run_times": ["melt and quench of 2 cells with the learned potential PET-MAD, 64 runs (157 atoms): 3,216 to 5,076 s each on 4 vCPUs (AMD EPYC).", "r²SCAN relaxation, 128 runs (157 atoms): 80 to 782 s each on 16 vCPUs (AMD EPYC, Intel Xeon).", "HSE06 single point, 4 runs (157 atoms): 375 to 654 s each on 16 vCPUs (AMD EPYC)."]}